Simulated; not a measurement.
{"formula": "K2TaTe3O12", "space_group": "R-3m", "property": "magnetic ground state among collinear orders", "method": {"name": "r²SCAN", "program": "dft", "known_error": "On oxides and halides that come out as metals without a U in our tests, it told rightly whether a magnet has a net moment or is an antiferromagnet in 25 of 44, and gave moments to 32 of 38 that have no magnetic order. Its competing phases and elements may have used any of our builds. Put on one zero, their energies agreed within 0.13 meV per atom in nine of ten, but about one magnetic run in fifty ended in another state."}, "notes": ["The values leave out spin–orbit coupling."], "caution": "Some of these results are doubtful; see the notes after them.", "structure": {"cell": {"a": 7.279, "c": 17.858}, "sites": [["K", "6c", 0, 0, 0.3724], ["Ta", "3a", 0, 0, 0], ["Te", "9d", 0.5, 0, 0.5], ["O", "18h", 0.13, 0.87, 0.9382], ["O", "18h", 0.1306, 0.8694, 0.19]], "relaxed_in": "r²SCAN", "starting_structure": "a calculated one from the Alexandria database"}, "values": {"magnetic_order": "none", "kind_of_order_is_decided_in_this_method": true, "net_moment_μB_per_formula_unit": 0.0}, "ground_state": {"method": "r²SCAN", "program": "dft", "energy_above_hull_meV_per_atom": 26}, "notes_on_the_results": {"notes": ["No lower state came from starting with parallel spins.", "The ground state's Fermi level lies about 1.2 eV above a gap of about 1.8 eV, with 1 electron between them for every 18 atoms.", "By the formula's charges, its Te has a partly filled s shell, so in the real crystal those ions may split into two valences and open a gap. In our tests BaBiO₃, SrBiO₃ and BiO₂ were metals with one Bi site, but had gaps in lower forms with two."]}}